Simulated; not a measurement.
{"formula": "KMgRhF6", "space_group": "Imma", "property": "band gap", "method": {"name": "HSE06, without phonons or spin–orbit coupling, but for the values that name the coupling", "program": "dft", "known_error": "In our tests on 13 compounds of Ru, Rh or Os without moments, to which it gave under 2.3 eV, HSE06's gap was always wider than the measured one, by 0.35 eV on average."}, "notes": ["If this gap lies between the filled and the empty d levels of Rh, excitations within that shell can absorb light far below it.", "Coordinates of k are in the reciprocal axes of the conventional cell."], "structure": {"cell": {"a": 7.186, "b": 7.187, "c": 10.414}, "sites": [["K", "4e", 0, 0.25, 0.5722], ["Mg", "4c", 0.25, 0.25, 0.25], ["Rh", "4a", 0, 0, 0], ["F", "4e", 0, 0.25, 0.3105], ["F", "4e", 0, 0.25, 0.9189], ["F", "16j", 0.2074, 0.0524, 0.1189]], "relaxed_in": "r²SCAN", "starting_structure": "a calculated one from the Alexandria database"}, "values": {"band_gap_eV": 3.77, "gap_type": "indirect", "valence_top_at": "zone-boundary point k = (0, 0, 1)", "conduction_bottom_at": "Γ", "least_direct_gap_eV": 3.81, "least_direct_gap_at": "zone-boundary point k = (0, 0, 1)", "band_gap_with_spin_orbit_eV": 3.74}, "ground_state": {"method": "r²SCAN", "program": "dft", "energy_above_hull_meV_per_atom": 16, "band_gap_eV": 1.89, "magnetic_order": "none"}, "notes_on_the_results": {"notes": ["The gap with spin–orbit coupling is HSE06's, less the 0.03 eV that the coupling takes from the gap in r²SCAN on this structure."]}, "run_times": {"this_property": ["HSE06 single point with band energies (18 atoms, 48 k-points, bands at 5 k-points): 48 s on 16 vCPUs (Intel Xeon).", "r²SCAN+SOC single point with band energies (18 atoms, 48 k-points, with a search for the band edges over many further k-points): 44 s on 16 vCPUs (Intel Xeon).", "Together these used 25 vCPU-minutes.", "Of these, the runs added for a study of the band edges with spin–orbit coupling (methods run: r²SCAN+SOC) used 12 vCPU-minutes.", "A calculation may also rest on runs that weren't added for it."]}}